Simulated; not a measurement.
{"formula": "AlF3", "space_group": "Cmcm", "property": "spin–orbit splittings at the band edges", "method": {"name": "r²SCAN with spin–orbit coupling", "program": "dft", "known_error": "In our tests on 11 semiconductors with no atom heavier than tellurium, r²SCAN's split-off energies were typically 5% under the measured ones (in Carrier and Wei, arXiv:cond-mat/0403409), while its gaps are usually too narrow, and its spin splittings have had only one test against measurement (Sakano et al., arXiv:1205.3005)."}, "notes": ["The bands, and so the gap, were made self-consistent with spin–orbit coupling, with no atom moved.", "The crystal has an inversion, which with time reversal keeps every level twofold, so no band's spins are split.", "The remaining notes are on the crystal's structure and ground state.", "A real form can lie above another if it is made at high pressure or temperature. DFT can also misrank two forms, as r²SCAN puts rutile above anatase, and hcp Co above bcc.", "The gap of a halide in r²SCAN is typically 25 to 35% too narrow, by our tests."], "structure": {"cell": {"a": 6.927, "b": 11.936, "c": 7.083}, "sites": [["Al", "4a", 0, 0, 0], ["Al", "8d", 0.25, 0.25, 0], ["F", "4c", 0, 0.0274, 0.25], ["F", "8f", 0, 0.2861, 0.0355], ["F", "8g", 0.2223, 0.7269, 0.25], ["F", "16h", 0.1841, 0.1051, 0.5313]], "relaxed_in": "r²SCAN", "starting_structure": "a measured one from the Crystallography Open Database"}, "values": {"r²SCAN_gap_without_the_coupling_eV": 8.91, "r²SCAN_gap_with_the_coupling_eV": 8.91, "valence_top_at": "Γ", "conduction_bottom_at": "Γ", "valence_spin_splitting_meV": 0, "valence_spin_splitting_coefficient_α_eV_Å": 0, "conduction_spin_splitting_meV": 0, "conduction_spin_splitting_coefficient_α_eV_Å": 0}, "measured": ["Measured on AlF3 (R-3c): band gap 11.0 eV (approximate value)."], "ground_state": {"method": "r²SCAN", "program": "dft", "energy_above_hull_meV_per_atom": 8, "magnetic_order": "none"}, "notes_on_the_results": {"notes": ["Without the coupling, the valence edge at Γ has three levels within 164 meV. With it, the second pair of levels there lies 63 meV lower than the first, and the third 165 meV lower. The closest fit to one threefold level has a split-off energy of 16 meV. That doesn't count as a value, since unrelated levels can fit so small an energy by chance.", "Without the coupling, the conduction edge isn't a threefold level that lies clear of the other bands, so it gets no split-off energy.", "The remaining notes are on the crystal's structure and ground state.", "The crystal lies 8 meV per atom above another structure of this formula, a measured one (COD 1000467) in space group R-3c."]}, "run_times": {"this_property": ["r²SCAN+SOC single point with band energies (24 atoms, 36 k-points, with a search for the band edges over many further k-points): 11 s on 16 vCPUs (AMD EPYC)."]}}